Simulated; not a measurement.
{"formula": "MgMn2Sb4O12", "space_group": "P1", "property": "Bader charges", "method": {"name": "r²SCAN+U (U = 1.7 eV on Mn), with Bader's analysis of the density", "program": "our DFT code", "known_error": "In our tests on over 100 crystals, our DFT code's and VASP's mean charges of an element differed by 0.01 e in the median, and by about 0.3 e at most, in perchlorates, where our DFT code's match a calculation with all the electrons."}, "notes": ["Sites are numbered by element in the order of the structure's list, and are given only where an element's atoms differ by 0.05 e or more.", "A Bader charge is not an oxidation state: in a salt it's usually smaller, and in an alloy it also counts how the atoms share the space.", "Our own script averages the atoms' charges, and gives any maximum of the density on a bond between two like atoms of a non-metal or metalloid to those atoms.", "The values leave out spin–orbit coupling.", "The remaining notes are on the crystal's structure and ground state.", "In our tests on oxides, the gap in r²SCAN with a U missed measured ones by 0.5 eV on average, and was about as often too wide as too narrow.", "r²SCAN+U can choose the wrong magnetic order, or give one to a crystal that really has none."], "caution": "The crystal's structure or ground state is in some doubt; see the notes after the results.", "values": {"mean_charges_e": {"Mg": 1.76, "Mn": 1.57, "Sb": 2.75, "O": -1.32}, "charges_of_unlike_sites_e": {"Sb1": 3.0, "Sb2": 3.01, "Sb3": 2.0, "Sb4": 3.0, "O1": -1.32, "O2": -1.34, "O3": -1.37, "O4": -1.3, "O5": -1.3, "O6": -1.31, "O7": -1.35, "O8": -1.37, "O9": -1.23, "O10": -1.3, "O11": -1.32, "O12": -1.39}, "mean_basin_volumes_Å3": {"Mg": 4.8, "Mn": 11.8, "Sb": 11.4, "O": 14.6}}, "structure": {"cell": {"a": 6.367, "b": 6.115, "c": 6.918, "alpha": 71.71, "beta": 77.4, "gamma": 87.8}, "sites": [["Mg", "1a", -0.0069, -0.0212, 0.0218], ["Mn", "1a", 0.0669, 0.4149, 0.4944], ["Mn", "1a", 0.5996, 0.2929, 0.8404], ["Sb", "1a", 0.0235, 0.4808, 0.9946], ["Sb", "1a", 0.3272, 0.8578, 0.6644], ["Sb", "1a", 0.4313, 0.7499, 0.1636], ["Sb", "1a", 0.6779, 0.1714, 0.3521], ["O", "1a", 0.0149, 0.8086, 0.8036], ["O", "1a", -0.0007, 0.1691, 0.2211], ["O", "1a", 0.0621, 0.6417, 0.1903], ["O", "1a", 0.2609, 0.7337, 0.4538], ["O", "1a", 0.3512, 0.1792, 0.462], ["O", "1a", 0.3409, 0.5302, 0.8608], ["O", "1a", 0.3467, 0.9951, 0.9], ["O", "1a", 0.6448, 0.0138, 0.1333], ["O", "1a", 0.6387, 0.8637, 0.5613], ["O", "1a", 0.7033, 0.4518, 0.0978], ["O", "1a", 0.7379, 0.3285, 0.534], ["O", "1a", 0.9775, 0.3071, 0.8151]], "relaxed_in": "r²SCAN+U (U = 1.7 eV on Mn)", "starting_structure": "a calculated one from the Materials Project"}, "ground_state": {"method": "r²SCAN+U", "program": "our DFT code", "energy_above_hull_meV_per_atom": 130, "magnetic_order": "ferrimagnetic"}, "notes_on_the_results": {"notes": ["The remaining notes are on the crystal's structure and ground state.", "The crystal's relaxation moved far from the starting structure.", "Another structure of this formula, one from the Materials Project in space group P1 too but with its atoms arranged differently, lies 12 meV per atom below the crystal.", "Its opposed Mn moments are equal, as in an antiferromagnet, and it counts as ferrimagnetic only because no symmetry relates their sites."]}, "run_times": {"this_property": ["Our DFT code, r²SCAN+U single point with Bader charges (19 atoms, 168 k-points, spin-polarised): 69 s on 16 vCPUs (AMD EPYC)."]}}